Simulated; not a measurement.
{"formula": "CuSiO3·H2O", "space_group": "R-3", "property": "Bader charges", "method": {"name": "r²SCAN+U (U = 3 eV on Cu), with Bader's analysis of the density", "program": "our DFT code", "known_error": "In our tests on over 100 crystals, our DFT code's and VASP's mean charges of an element differed by 0.01 e in the median, and by about 0.3 e at most, in perchlorates, where our DFT code's match a calculation with all the electrons."}, "notes": ["Sites are numbered by element in the order of the structure's list, and are given only where an element's atoms differ by 0.05 e or more.", "A Bader charge is not an oxidation state: in a salt it's usually smaller, and in an alloy it also counts how the atoms share the space.", "Our own script averages the atoms' charges, and gives any maximum of the density on a bond between two like atoms of a non-metal or metalloid to those atoms.", "The remaining notes are on the crystal's structure and ground state.", "In our tests on ten oxides and oxychlorides of divalent Cu, the gap in r²SCAN with a U missed measured ones by 0.4 eV on average, and was from 1.0 too narrow to 0.4 too wide.", "r²SCAN+U can choose the wrong magnetic order, or give one to a crystal that really has none."], "values": {"mean_charges_e": {"Cu": 1.29, "H": 0.63, "Si": 3.33, "O": -1.47}, "charges_of_unlike_sites_e": {"O1": -1.47, "O2": -1.27, "O3": -1.48, "O4": -1.68}, "mean_basin_volumes_Å3": {"Cu": 9.8, "H": 1.7, "Si": 2.8, "O": 15.4}}, "structure": {"cell": {"a": 14.592, "c": 7.744}, "sites": [["Cu", "18f", 0.0009, 0.4055, 0.4337], ["H", "18f", 0.0281, 0.153, 0.9538], ["H", "18f", 0.0621, 0.8846, 0.1907], ["Si", "18f", 0.0408, 0.8243, 0.5417], ["O", "18f", 0.0189, 0.7195, 0.4367], ["O", "18f", 0.0441, 0.8611, 0.0713], ["O", "18f", 0.0674, 0.5593, 0.3829], ["O", "18f", 0.072, 0.1803, 0.4158]], "relaxed_in": "r²SCAN+U (U = 3 eV on Cu)", "starting_structure": "a measured one from the Crystallography Open Database"}, "ground_state": {"method": "r²SCAN+U", "program": "our DFT code", "energy_above_hull_meV_per_atom": 7, "magnetic_order": "antiferromagnetic"}, "notes_on_the_results": {"notes": ["The basins leave out 2% of the cell, where the density is under 0.001 electrons per bohr³."]}, "run_times": {"this_property": ["Our DFT code, r²SCAN+U single point with Bader charges (96 atoms, 54 k-points, spin-polarised): 3.0 min on 16 vCPUs (Intel Xeon)."]}}